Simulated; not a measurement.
{"formula": "ThCo2As2", "space_group": "P4/nmm", "property": "magnetic moments under pressure", "method": {"name": "r²SCAN, from cells of slightly less and more volume with the shape and atoms relaxed, at 0 K", "program": "dft", "known_error": "In our tests of r²SCAN on three strongly magnetic metals, the net moment's fall with pressure was within 12% of the measured one in two of them, but three times too small in YFe₂, and in 29 crystals whose d ln m/d ln V was 1 or more, another meta-GGA found no magnetic order in half, and typically differed by a factor of two in the rest."}, "notes": ["The values leave out spin–orbit coupling.", "The remaining notes are on the crystal's structure and ground state.", "r²SCAN puts the magnetic metals Cr, Fe and Co too low in energy beside many of their compounds, so one that has been made can seem unstable, most of all where that element is among its competing phases.", "r²SCAN can give a metal moments that are too large, or that the real one lacks, and can choose the wrong order."], "caution": "The crystal's structure or ground state is in some doubt; see the notes after the results.", "values": {"log_moment_slope_with_log_volume": 2.05, "hydrostatic_bulk_modulus_GPa": 157}, "structure": {"origin_choice": 2, "cell": {"a": 4.19, "c": 9.242}, "sites": [["Th", "2c", 0.25, 0.25, 0.2444], ["Co", "2a", 0.75, 0.25, 0], ["Co", "2c", 0.25, 0.25, 0.6113], ["As", "2b", 0.75, 0.25, 0.5], ["As", "2c", 0.25, 0.25, 0.8683]], "relaxed_in": "r²SCAN", "starting_structure": "a calculated one from the Materials Project"}, "ground_state": {"method": "r²SCAN", "program": "dft", "energy_above_hull_meV_per_atom": 9, "magnetic_order": "antiferromagnetic", "kind_of_order_is_decided_in_this_method": false}, "notes_on_the_results": {"notes": ["With 2% less and more volume (steps of 0.02 in ln V), and the shape and atoms relaxed, in the same magnetic order, the pressure changes by +3.30 and −3.00 GPa, which is a bulk modulus of 157 GPa. Each 1% of volume changes a by 0.36% and c by 0.28%.", "The integral of the spin density's size, which is 0.29 μB per atom, changes by −3.93% when squeezed and by +4.29% when stretched, so d ln m/d ln V is 2.05.", "The remaining notes are on the crystal's structure and ground state.", "Learned potentials relaxed some other structures of this formula and put them higher, and DFT didn't calculate them, so one may still be lower.", "The magnetic order is undecided, since the lowest states are too close to rank with confidence."]}, "run_times": {"this_property": ["r²SCAN relaxation in a fixed cell, 5 runs (20 atoms, 288 k-points, spin-polarised): from 38 s (2 steps) to 68 s (4 steps) on 16 vCPUs (AMD EPYC), summing to 4.4 min."]}}